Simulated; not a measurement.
{"formula": "BaLaAgTeSe2", "space_group": "Cmcm", "property": "phonon spectrum", "method": {"name": "harmonic phonons by finite displacements in r²SCAN+rVV10", "program": "Our DFT code for the forces and phonopy 4.13 for the interpolation, with our own scripts for the force constants and sums", "known_error": "In our tests of r²SCAN, 11 of 136 crystals with a measured structure had an imaginary mode, and in 7 crystals whose lowest mode was at 20i to 73i cm⁻¹, VASP's lay within 9 cm⁻¹ of it."}, "notes": ["The force constants are from frozen waves at 6 distinct wavevectors, on a superlattice that is at least 8 Å across.", "The LO–TO splitting is from Born charges and ε∞ found by perturbation theory in our DFT code with r²SCAN.", "The optical frequencies at Γ are without the shift of the longitudinal modes.", "The zone's boundary is listed only where a wave doubles the cell.", "The dispersion's lines are in the reciprocal axes of the conventional cell, and run from Γ up to the wave that doubles the primitive cell. A point with * is interpolated, which is least sure for the lowest branches, and can make a real mode imaginary. At ζ = 0 the longitudinal modes have their shift for that direction. On a superlattice under 10 Å across, a low mode with * can be off by half or more, as one was in our test of HfVGe.", "A negative frequency is an imaginary one.", "Wavevectors q are in the reciprocal axes of the conventional cell. After ≡ comes the shortest equivalent one.", "The values leave out spin–orbit coupling.", "The remaining notes are on the crystal's structure and ground state.", "r²SCAN+rVV10 puts Cu's and Ag's filled d levels too high, so such a compound's gap is typically 0.6 to 1.1 eV too narrow, and can close.", "With spin–orbit coupling a gap in r²SCAN+rVV10 is usually too narrow, so it needn't be nearer the real one than the gap without."], "caution": "Some of these results are doubtful; see the notes after them.", "structure": {"cell": {"a": 4.412, "b": 14.653, "c": 11.638}, "sites": [["Ag", "4c", 0, 0.4765, 0.25], ["Ba", "4c", 0, 0.7719, 0.25], ["La", "4a", 0, 0, 0], ["Te", "4c", 0, 0.0933, 0.25], ["Se", "8f", 0, 0.3677, 0.0677]], "relaxed_in": "r²SCAN+rVV10", "starting_structure": "a calculated one from the Open Quantum Materials Database"}, "values": {"has_imaginary_modes": true, "most_imaginary_frequency_cm-1": -24, "most_imaginary_at": "q = (1, 0, 0) ≡ (0, 1, 0)", "highest_frequency_cm-1": 184, "optical_frequencies_at_gamma_cm-1": [24, 41, 46, 46, 52, 58, 66, 69, 73, 77, 81, 87, 89, 97, 110, 112, 116, 117, 119, 120, 128, 130, 132, 132, 135, 135, 141, 146, 154, 157, 158, 161, 169], "highest_longitudinal_frequency_at_gamma_cm-1": 184, "frequencies_at_zone_boundary_cm-1": {"q = (1, 0, 0) ≡ (0, 1, 0)": [-24, 27, 41, 48, 49, 51, 51, 52, 54, 54, 60, 67, 72, 78, 85, 89, 92, 109, 115, 116, 118, 119, 126, 129, 134, 134, 135, 136, 138, 138, 149, 151, 155, 160, 169, 179], "q = (0, 0, 1/2)": [-10, -10, 26, 26, 41, 41, 56, 56, 62, 62, 79, 79, 79, 79, 81, 81, 96, 96, 117, 117, 120, 120, 126, 126, 132, 132, 134, 134, 146, 146, 155, 155, 159, 159, 172, 172], "q = (1, 0, 1/2) ≡ (0, 1, 1/2)": [28, 28, 44, 44, 46, 46, 49, 49, 55, 55, 73, 73, 75, 75, 77, 77, 98, 98, 116, 116, 118, 118, 125, 125, 134, 134, 136, 136, 145, 145, 148, 148, 159, 159, 174, 174], "q = (1/2, 1/2, 1/2)": [43, 43, 50, 50, 56, 56, 58, 58, 70, 70, 80, 80, 83, 83, 95, 95, 109, 109, 118, 118, 124, 124, 128, 128, 137, 137, 140, 140, 142, 142, 149, 149, 153, 153, 161, 161], "q = (1/2, 1/2, 0)": [44, 44, 46, 47, 48, 56, 58, 58, 65, 73, 76, 83, 83, 90, 100, 105, 105, 107, 115, 120, 122, 125, 128, 130, 131, 132, 139, 142, 143, 144, 148, 150, 152, 154, 160, 161]}, "dispersion_cm-1": {"(ζ, 0, 0)": {"ζ = 0": [0, 0, 0, 24, 41, 46, 46, 52, 58, 66, 69, 73, 77, 81, 87, 89, 97, 110, 112, 116, 117, 119, 128, 130, 132, 132, 135, 135, 141, 146, 154, 157, 158, 161, 169, 180], "ζ = 1/2*": [44, 46, 46, 47, 50, 57, 57, 58, 63, 74, 76, 82, 84, 92, 98, 100, 107, 113, 115, 116, 123, 125, 129, 130, 131, 131, 139, 142, 144, 144, 148, 150, 152, 153, 161, 161], "ζ = 1": [-24, 27, 41, 48, 49, 51, 51, 52, 54, 54, 60, 67, 72, 78, 85, 89, 92, 109, 115, 116, 118, 119, 126, 129, 134, 134, 135, 136, 138, 138, 149, 151, 155, 160, 169, 179]}, "(0, ζ, 0)": {"ζ = 0": [0, 0, 0, 24, 41, 46, 46, 52, 58, 66, 69, 75, 77, 81, 87, 89, 110, 110, 112, 116, 117, 119, 120, 128, 130, 132, 132, 135, 141, 142, 146, 154, 157, 158, 169, 184], "ζ = 1/2*": [-16, 25, 26, 31, 44, 47, 48, 52, 55, 64, 67, 70, 74, 80, 84, 90, 102, 110, 116, 117, 118, 119, 120, 128, 132, 133, 134, 135, 140, 140, 149, 152, 154, 165, 165, 181], "ζ = 1": [-24, 27, 41, 48, 49, 51, 51, 52, 54, 54, 60, 67, 72, 78, 85, 89, 92, 109, 115, 116, 118, 119, 126, 129, 134, 134, 135, 136, 138, 138, 149, 151, 155, 160, 169, 179]}, "(0, 0, ζ)": {"ζ = 0": [0, 0, 0, 27, 41, 46, 46, 52, 58, 67, 69, 73, 77, 81, 89, 91, 97, 110, 112, 116, 117, 119, 120, 130, 132, 132, 135, 135, 141, 146, 154, 157, 158, 161, 169, 175], "ζ = 1/4*": [-10, 14, 15, 26, 36, 46, 53, 54, 58, 67, 69, 76, 77, 80, 86, 93, 94, 99, 116, 117, 120, 120, 120, 129, 132, 132, 134, 134, 144, 146, 154, 157, 158, 160, 170, 174], "ζ = 3/8*": [-12, 6, 20, 32, 35, 45, 55, 57, 58, 65, 73, 78, 78, 79, 83, 86, 95, 97, 116, 117, 120, 120, 123, 127, 132, 132, 134, 134, 145, 147, 155, 156, 159, 160, 170, 173], "ζ = 1/2": [-10, -10, 26, 26, 41, 41, 56, 56, 62, 62, 79, 79, 79, 79, 81, 81, 96, 96, 117, 117, 120, 120, 126, 126, 132, 132, 134, 134, 146, 146, 155, 155, 159, 159, 172, 172]}}, "density_of_states": {"bin_width_cm-1": 10, "percent_of_modes": [0, 1, 1, 3, 10, 8, 4, 7, 7, 6, 3, 7, 10, 11, 8, 9, 4, 1, 0], "percent_imaginary": 0.2}, "mean_frequency_cm-1": null, "zero_point_energy_meV_per_atom": null, "vibrational_entropy_J_per_K_mol_atoms": null, "isochoric_heat_capacity_J_per_K_mol_atoms": null}, "ground_state": {"method": "r²SCAN+rVV10", "program": "our DFT code", "energy_above_hull_meV_per_atom": 40, "magnetic_order": "none"}, "notes_on_the_results": {"notes": ["There are imaginary modes at 2 of the 6 wavevectors that were calculated. The lowest calculated mode is 24i cm⁻¹ at the zone-boundary point q = (1, 0, 0) ≡ (0, 1, 0). It has 34% of its kinetic energy on Ba, 26% on Se, 19% on La, 12% on Te and 10% on Ag, and moves the atoms mostly along c. Ba moves furthest. So the crystal would probably distort at 0 K, unless zero-point motion prevents it. Heat can make such a structure stable, which harmonic phonons can't show.", "The sums over the modes don't count as values, since they need every mode to be real. With every imaginary mode, which is 0.2% of all, taken as a real one of the same size, the sums over the zone give a mean frequency of 103 cm⁻¹, a zero-point energy of 19.1 meV per atom, and at 298 K an entropy of 45.3 and a heat capacity of 24.4 J/(K·mol of atoms)."]}, "run_times": {"this_property": ["Our DFT code, r²SCAN+rVV10 single point (12 atoms, 96 k-points): 39 s on 4 vCPUs (AMD EPYC).", "Our DFT code, r²SCAN+rVV10 single point, 56 runs: from 17 s (12 atoms, 96 k-points) to 75 s (24 atoms, 48 k-points) on 16 vCPUs, summing to 39 min.", "Our DFT code, r²SCAN DFPT permittivity and Born charges with their ground state (12 atoms, 48 k-points, further k-points of its own for the field's response): 50 s on 16 vCPUs (AMD EPYC).", "phonopy, phonon spectrum and thermal properties from given force constants (12 atoms): 2 s on 4 vCPUs (AMD EPYC).", "phonopy, phonon density of states from given force constants (12 atoms): 2 s on 4 vCPUs (AMD EPYC).", "phonopy, phonon dispersion from given force constants (12 atoms): 1 s on 4 vCPUs (AMD EPYC).", "Together these used 11 vCPU-hours."]}}